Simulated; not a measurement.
{"formula": "TiO2", "space_group": "Pbca", "property": "point defect", "of": {"defect": "O vacancy", "site": ["O", "8c", 0.1829, 0.5103, 0.3511]}, "method": {"name": "r²SCAN supercell at one k-point, searched from several starting structures in PBEsol, corrected for its size, and set against HSE06's band edges", "program": "VASP 6.6.1, with our DFT code for the band edges and the permittivity, and pydefect 0.10.1 for the correction", "known_error": "Seven anion vacancies' levels were 0.6 eV from measured ones on average; formation energies were 0.5 eV off for Schottky and Frenkel pairs, nearly all in halides, and a like calculation of neutral oxygen vacancies was 0.8 eV off."}, "notes": ["In such a compound of Ti, HSE06's gap may be too wide as well as too narrow, and the levels' depths err with it. The edges' error also passes into the formation energies of charged states, and of those with a shallow or localised carrier.", "The remaining notes are on the crystal's structure and ground state.", "The gap in r²SCAN is typically 20 to 30% too narrow, by our tests."], "caution": "Some of these results are doubtful; see the notes after them.", "structure": {"cell": {"a": 5.135, "b": 9.189, "c": 5.454}, "sites": [["Ti", "8c", 0.1382, 0.129, 0.0944], ["O", "8c", 0.0353, 0.7302, 0.11], ["O", "8c", 0.1829, 0.5103, 0.3511]], "relaxed_in": "r²SCAN", "starting_structure": "a measured one from the Crystallography Open Database"}, "values": {"host_band_gap_eV": 3.87, "stable_charges": [2, 1, 0], "further_charges_may_be_stable": true, "transition_levels": [{"charges": "+2/+1", "above_valence_band_eV": 3.85, "below_conduction_band_eV": 0.02, "kind": "shallow donor"}, {"charges": "+1/0", "above_valence_band_eV": 3.86, "below_conduction_band_eV": 0.01, "kind": "shallow donor"}], "formation_energy_with_fermi_level_at_valence_band_top_eV": {"+2": -5.63, "+1": -1.79, "0": 2.08}, "formation_energy_with_fermi_level_in_mid_gap_eV": -1.77, "growth_for_these_energies": {"favours_the_defect": "most", "chemical_potentials_from_elements_at_0_K_eV": {"O": -3.92}, "in_equilibrium_with": ["solid Ti₆O₁₁ from the Materials Project"]}, "opposite_growth": {"chemical_potentials_from_elements_at_0_K_eV": {"O": -1.1}, "in_equilibrium_with": ["O₂ gas at 1000 K and 1 bar"], "adds_to_formation_energy_eV": 2.82}}, "ground_state": {"method": "r²SCAN", "program": "our DFT code", "energy_above_hull_meV_per_atom": 0, "magnetic_order": "none"}, "notes_on_the_results": {"notes": ["Charges from +2 to 0 were calculated, in a supercell of 96 atoms whose images lie 10.7 Å apart. There, at one mean-value k-point, away from Γ, VASP relaxed six defect structures with PBEsol, and then, with r²SCAN, the best at each charge that the defect held. A relaxation stops, often at its first step in the second functional, once it is predicted to gain under 4 meV more in the first or 8 meV in the second, and that gain is counted. One that runs out of steps may have up to 50 meV left. The size correction (after Kumagai and Oba) uses a static permittivity of 51 to 78 by axis. Of two sites it is on the one that is lowest at a charge of +2, by 0.40 eV in PBEsol. Its other charges were started only there, and on another site its levels may differ.", "Aligned by the mean electrostatic potential, HSE06's valence-band top lies 0.63 eV below r²SCAN's, and its conduction-band bottom 0.51 eV above r²SCAN's, whose gap is 2.72 eV with the supercell's settings. Unless it is said below, a deep level stays put while those edges move, so its depth changes by that edge's shift.", "The level (+2/+1) is shallow: no deeper state of its electron was found by a search that began in PBEsol, and a hydrogen-like model with a calculated band mass of 1.6 free-electron masses binds it by roughly 0.023 eV. The level (+1/0) is shallow: no deeper state of its electron was found by a search that began in PBEsol, and a hydrogen-like model with a calculated band mass of 1.6 free-electron masses binds it by under 0.01 eV.", "At a charge of +2, its 3 nearest Ti (at first 1.86 to 2.00 Å away) move about 0.25 Å outwards.", "No run was made at a negative charge, since the search stops where PBEsol shows no level of the defect's own for more electrons, so such a state isn't ruled out.", "O₂ is taken as no richer than at 1000 K and 1 bar, and all else is at 0 K. With the Fermi level less than 2.82 eV above the valence-band top its energy is below zero, so it would form until it had pushed the Fermi level back.", "Another form of this crystal is 5 meV per atom lower, so this one may be unstable to a distortion that this supercell can't hold."]}, "run_times": {"this_property": ["Our DFT code, r²SCAN single point (24 atoms, 36 k-points): 10 s on 4 vCPUs (AMD EPYC).", "Our DFT code, HSE06 single point with band energies (24 atoms, 54 k-points, bands at 1 k-point): 77 s on 16 vCPUs (AMD EPYC).", "Our DFT code, r²SCAN single point with band energies (24 atoms, 72 k-points, bands at 4 k-points): 15 s on 4 vCPUs (AMD EPYC).", "Our DFT code, r²SCAN DFPT Γ-point phonons, permittivity and Born charges with their ground state (24 atoms, 72 k-points, further k-points of its own for the field's response): 79 s on 16 vCPUs (AMD EPYC).", "pydefect, finite-size charge corrections, 9 runs: 2 to 3 s each on 4 vCPUs, summing to 23 s.", "Its runs, timed or not, include those on the perfect crystal, and any on an element, but not those behind its hull of competing phases."]}}